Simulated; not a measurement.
{"formula": "RbK2NaH4", "space_group": "Cmcm", "property": "refractive index and optical absorption", "method": {"name": "r²SCAN by independent particles, moved to HSE06's gap, without excitons, local fields, phonons or spin–orbit coupling", "program": "dft", "known_error": "In our tests on 54 crystals with direct gaps over 1.2 eV, it missed the refractive index measured below the gap by 3% on average, while Abbe numbers were about a quarter too high, and absorption near the edge was often only half the measured."}, "notes": ["The remaining notes are on the crystal's structure and ground state.", "The gap in r²SCAN is typically 20 to 30% too narrow, by our tests."], "structure": {"cell": {"a": 3.974, "b": 13.38, "c": 13.58}, "sites": [["Rb", "4c", 0, 0.1151, 0.25], ["K", "8f", 0, 0.3686, 0.04], ["Na", "4c", 0, 0.8473, 0.25], ["H", "4a", 0, 0, 0], ["H", "4c", 0, 0.4326, 0.25], ["H", "8f", 0, 0.2594, 0.6265]], "relaxed_in": "r²SCAN", "starting_structure": "a calculated one from the Alexandria database"}, "values": {"refractive_index_at_long_wavelengths": 1.58, "electronic_permittivity": 2.5, "refractive_index_at_589_nm": 1.63, "refractive_index_at_589_nm_by_polarisation": {"along a": 1.62, "along b": 1.63, "along c": 1.63}, "birefringence_at_long_wavelengths": 0.003, "birefringence_at_589_nm": 0.005, "abbe_number": 18, "onset_of_direct_absorption_at_1_per_μm_eV": 4.36, "onset_above_band_gap_eV": 0.06, "onset_of_direct_absorption_at_10_per_μm_eV": 4.8, "direct_absorption_at_589_nm_per_μm": 0, "efficiency_of_an_ideal_solar_cell_0.5_μm_thick_by_direct_absorption_percent": 0.0}, "ground_state": {"method": "r²SCAN", "program": "dft", "energy_above_hull_meV_per_atom": 33, "magnetic_order": "none"}, "notes_on_the_results": {"notes": ["Every transition is moved up by 0.58 eV, which makes the least direct gap 4.30 eV, as in HSE06. That is also its band gap, to within 0.02 eV.", "The transition across r²SCAN's least direct gap, at Γ, is weak: its Kane energy 2|p|²/m is 0.08 eV, as a mean over polarisations (0.00 along a, 0.00 along b and 0.24 along c). The first transition at that point whose mean Kane energy is 1 eV or more lies 0.14 eV higher.", "Some polarisation reaches 1 per μm at 4.33 eV, and at 4.52 eV all of them do, a spread of 0.18 eV. By axis, it is first reached at 4.52 eV along a, 4.42 eV along b and 4.33 eV along c.", "Up to 11 eV, the mean ε₂, smoothed by 0.1 eV, has peaks of 3.6 at 5.7 eV, 3.6 at 6.5 eV and 1.6 at 7.9 eV.", "The onsets share the error of HSE06's gap. In our tests on crystals other than halides to which it gave 4 to 6 eV, HSE06 missed 14 measured band gaps by 0.4 eV on average, nearly always too narrow, and 28 edges of absorption by as much, either way."]}, "run_times": {"this_property": ["HSE06 single point with band energies (16 atoms, 20 k-points, bands at 7 k-points): 21 s on 16 vCPUs (Intel Xeon).", "r²SCAN single point with independent-particle optics (16 atoms, 48 k-points, 24-point k-mesh for the optics, 108 bands, k·p interpolation between the k-points): 90 s on 4 vCPUs (Intel Xeon).", "r²SCAN single point with independent-particle optics (16 atoms, 48 k-points, 1 k-point for the optics, 35 empty bands): 27 s on 4 vCPUs (Intel Xeon).", "Together these used 13 vCPU-minutes."]}}